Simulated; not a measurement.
{"step": "MoOBr2* → MoBr2* + O*", "face": "β-Mo₂N(001)", "about": "Part of a network of reactions for the thermal atomic layer deposition of Mo2N on itself. The slab was cut from the crystal at rev-vdW-DF2's lattice (a = 4.244, c = 7.987 Å), and is 10.3 Å thick, with its lowest 67% of atoms held and Mo and N outermost. In rev-vdW-DF2 it had the lowest surface energy of 12 endings with the film's own formula, of 8 low-index faces that aren't polar, each in its smallest cell. In rev-vdW-DF2's tests of this slab with Cl, CO and an adatom, a finer k-mesh than the energies' moved an energy of adsorption by up to 0.03 eV (1.3%), a wider cell (where the site was the same) by 0.01 eV (0.4%), and more held layers by 0.01 eV (0.6%), where the percentages are of those energies' mean size. In rev-vdW-DF2 3.5% of the bulk crystal's phonon modes are imaginary, down to 125i cm⁻¹, so it may distort, though this slab didn't. By that functional's static energies this ending would take up more N wherever the film is stable, so a lone fragment here binds to a face that would probably be partly covered. Vibrations are taken on a rigid slab, so by the reduced mass the stretch of a bond to one of its N, other than H's, can be a quarter or more too low. The film is taken to be this form of the crystal, though it may grow in another, or be amorphous.", "method": "Plane-wave PAW DFT in our DFT code. rev-vdW-DF2 made the structures and vibrations, from starts that learned potentials proposed, and r²SCAN+rVV10, optB88-vdW and RPBE are single points on those structures. optB88-vdW is close kin to rev-vdW-DF2, so their agreement shows little, and RPBE has no dispersion, so it binds large fragments too weakly. A star marks what is adsorbed. Each fragment is alone in its cell on a clean face, where a film that grows is crowded and rough. Energies are electronic, with no zero-point energy unless they say so. The slab is Mo72N36, with its lowest 72 atoms held, in a cell of 1.08 nm² by 25 Å, with a dipole correction. Its k-mesh is 2×2 shifted for structures and 3×3 shifted for energies, which are extrapolated from a Gaussian smearing of 0.2 eV. Each energy had a search for lower electronic states. rev-vdW-DF2's also tested for a magnet, and the other methods have spin only where it found one. Wavenumbers are with the slab held still, so by the reduced mass the stretch of a bond to one of its atoms is too low, by up to about half where that atom is much the lighter. Reactants and products are each at their lowest found, and apart, from runs that aren't among those timed here. Atoms count as bonded within 1.22 times the sum of their covalent radii plus 0.1 Å, and hollows of different stacking aren't told apart.", "search": "The learned potential PET-MAD began 18 scans and 40 guesses with the bonds half made, and refined the lowest, which it also tried at 24 other places. Another learned potential climbed from 32 copies of the lowest tops. DFT tried 3 of the lowest paths, and a lower one may exist. Moves between sites and conformers are taken to be faster than the step. One calculator jumped between all these structures, which is the likely cause of any warning on its trajectory's energy.", "known_errors": ["Against 15 barriers of small molecules on Ru, Rh, Ir and NiAl, derived from measurements (three are those of functionals that match molecular beams, one of them RPBE), the mean absolute error was 0.41 eV (46% of the mean size) in rev-vdW-DF2, 0.50 (55%) in r²SCAN+rVV10, 0.35 (39%) in optB88-vdW and 0.16 (18%) in RPBE. On average rev-vdW-DF2 put the 7 from the gas 0.56 eV (77%) too low, the 5 splittings on the surface 0.29 eV (31%) too low and the 3 recombinations 0.28 eV (22%) too high. In rev-vdW-DF2, 29 differences between them of over 0.2 eV (0.87 on average) were 58% off, and 86% had the right sign. So rev-vdW-DF2 missed our pass mark (0.2 eV and 25%, with differences under 50% off and 85% right in sign). RPBE met it. Trends between faces are barely tested. No measured case had a halogen, a precursor or a large ligand, or was on Mo or a silicide.", "In all 26 whole reactions that were checked against tabulated enthalpies (of metal halides, carbonyls and RuO₄), all four methods put the way from the gaseous precursor to the film too far uphill, by a mean 1.6 to 1.9 eV a molecule (47% to 57% of the mean size). Their spread doesn't show this error, and how it's shared among the steps is unknown.", "A random 162 steps were searched again on PET-MAD alone, about three times as hard and from another seed. In rev-vdW-DF2 its top was over 0.1 eV lower (about 14% of a typical barrier) in 24, and that much higher in 11. Only 10 of the lower ones were converged saddles that lead to the products, and those were at most 0.5 eV lower.", "As a test of the program alone, VASP made r²SCAN+rVV10 single points on the same structures for 1099 steps of smaller fragments without spin. Its barriers differed from our DFT code's by a mean 0.004 eV (0.6% of their mean size), and by at most 0.03."], "outcome": "The top is a saddle that was converged on DFT's forces, with a negative curvature along its mode. DFT relaxations from its two sides gave the structures before and after it. Those could stop at 0.05 eV/Å, so either may be a shelf and no true minimum.", "top_above_the_reactants_eV": {"rev-vdW-DF2": 0.83, "r²SCAN+rVV10": 0.81, "optB88-vdW": 0.75, "RPBE": 0.78, "range": "0.08 eV, 10% of their mean size (0.08 eV without RPBE)"}, "reaction_energy_eV": {"rev-vdW-DF2": 0.21, "r²SCAN+rVV10": 0.21, "optB88-vdW": 0.15, "RPBE": 0.32, "range": "0.17 eV, 76% of their mean size (0.06 eV without RPBE)", "signs": "agree"}, "rates": {"about": "By transition-state theory, at kT/h over the highest in free energy of the top and the two sides, with no tunnelling, diffusion or count of equivalent paths. Where two fragments meet, a constant is per site, and is to be multiplied by both coverages. The adsorbate's atoms vibrate harmonically on a rigid slab, with imaginary modes and those under 50 cm⁻¹ raised to that, which understates the entropy of what is loosely bound.", "°C": [200, 300, 400], "forward": {"rev-vdW-DF2_zero_point_change_to_the_top_eV": -0.03, "rev-vdW-DF2_prefactor_over_the_top_at_300_°C_per_s": "5.5e+12", "log10_rate_constant_per_s": {"rev-vdW-DF2": [4.1, 5.7, 6.7], "r²SCAN+rVV10": [4.4, 5.9, 6.9], "optB88-vdW": [5.0, 6.4, 7.3], "RPBE": [4.7, 6.1, 7.1], "range": [0.9, 0.7, 0.6], "range_without_RPBE": [0.9, 0.7, 0.6]}}, "backward": {"rev-vdW-DF2_zero_point_change_to_the_top_eV": -0.01, "rev-vdW-DF2_prefactor_over_the_top_at_300_°C_per_s": "6.5e+12", "log10_rate_constant_per_s": {"rev-vdW-DF2": [6.3, 7.4, 8.3], "r²SCAN+rVV10": [6.5, 7.6, 8.4], "optB88-vdW": [6.4, 7.6, 8.4], "RPBE": [8.0, 8.8, 9.4], "range": [1.7, 1.4, 1.1], "range_without_RPBE": [0.2, 0.2, 0.1]}}}, "in_rev-vdW-DF2": {"apart": {"MoOBr2*": "Mo to 4 Mo; Br to 1 Mo (×2); O to 1 Mo", "MoBr2*": "Mo to 4 Mo; Br to 1 Mo (×2)", "O*": "O to 3 Mo"}, "along_the_path": {"before": {"eV_against_the_top_on_the_structures_mesh": -0.81, "parting_Mo1–O4_Å": 1.79, "bonded": "Mo to 4 Mo; Br to 1 Mo (×2); O to 1 Mo"}, "top": {"eV_against_the_top_on_the_structures_mesh": 0.0, "parting_Mo1–O4_Å": 3.54, "bonded": "Mo to 4 Mo; Br to 1 Mo (×2); O to 1 Mo"}, "after": {"eV_against_the_top_on_the_structures_mesh": -0.69, "parting_Mo1–O4_Å": 3.65, "bonded": "Mo to 4 Mo; Br to 1 Mo (×2); O to 3 Mo"}}, "at_the_top": {"bonds_to_the_slab_Å": {"Mo1–Mo(s)": [2.28, 2.82, 2.82, 3.01], "Br2–Mo(s)": [2.66], "Br3–Mo(s)": [2.66], "O4–Mo(s)": [1.76]}, "own_bonds_Å": {"Mo1–Br2": 2.54, "Mo1–Br3": 2.54}, "bader_charge_e": -1.35, "bader_charges_e": {"Mo1": 0.53, "Br2": -0.5, "Br3": -0.5, "O4": -0.87}, "work_function_eV": {"clean": 4.15, "with_it": 4.46}, "d_band_centre_of_the_bonded_atoms_when_clean_eV": -0.3, "largest_move_of_a_slab_atom_Å": 0.34, "wavenumbers_cm-1": "92i 49 60 74 107 120 129 167 169 202 259 728", "structure_Å": "Mo1 0.00 0.00 1.60; Br2 -1.86 1.54 2.39; Br3 1.53 -1.87 2.39; O4 -2.62 -2.38 1.44; Mo(s) 1.09 1.08 -0.08; Mo(s) -1.81 -1.79 0.00; Mo(s) -1.82 1.13 -0.24; Mo(s) 1.11 -1.84 -0.24"}}, "run_times": ["a search for a fragment's poses with the learned potential PET-MAD (112 atoms): 1,157 s on 16 vCPUs (AMD EPYC).", "a search for a step's saddles with the learned potential PET-MAD (112 atoms): 1,217 s on 16 vCPUs (Intel Xeon).", "rev-vdW-DF2 search for a saddle and its ends in our DFT code, with the learned potential PET-MAD choosing the steps, 2 runs (112 atoms): 354 to 4,900 s each on 16 vCPUs (AMD EPYC).", "rev-vdW-DF2 relaxation of a slab in our DFT code (108 atoms): 56 s on 16 vCPUs (AMD EPYC).", "rev-vdW-DF2 single point on a slab in our DFT code, with a search for lower electronic states, 3 runs (108 to 112 atoms): 35 to 868 s each on 16 vCPUs (AMD EPYC, Intel Xeon).", "r²SCAN+rVV10 single point on a slab in our DFT code, with a search for lower electronic states, 2 runs (108 to 112 atoms): 193 to 332 s each on 16 vCPUs (AMD EPYC, Intel Xeon).", "optB88-vdW single point on a slab in our DFT code, with a search for lower electronic states, 2 runs (108 to 112 atoms): 96 to 247 s each on 16 vCPUs (AMD EPYC, Intel Xeon).", "RPBE single point on a slab in our DFT code, with a search for lower electronic states, 2 runs (108 to 112 atoms): 79 to 180 s each on 16 vCPUs (Intel Xeon).", "searches for saddles and their ends with a learned potential, and not DFT (112 atoms): 19 s on one shared H100.", "rev-vdW-DF2 force constants of an adsorbate by finite differences in our DFT code (112 atoms): 563 s on 16 vCPUs (Intel Xeon)."]}